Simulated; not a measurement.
{"property": "hyperfine couplings of a paramagnetic defect, as ESR and ENDOR would see them", "host": "zinc-blende GaAs", "formula": "GaAs", "defect": "Cr on a site of Ga", "symbol": "Cr_Ga", "charge": 1, "spin_S": "1", "method": "Every coupling is calculated by DFT, and not measured, in the plane-wave PAW program VASP 6.6.1 (a patched build), with the tensors as in Szász, Hornos, Marsman and Gali (Phys. Rev. B 88, 075202). Each is under its method's name: the screened hybrid HSE06; DD-PBE0, an unscreened hybrid with a share of 1/ε∞ = 0.086 of exact exchange (with ε∞ from r²SCAN in our DFT code); the meta-GGA r²SCAN; or the GGA PBEsol. With less exact exchange a trapped carrier tends to spread further. The cell has 216 sites, on r²SCAN's lattice from our DFT code, with one mean-value k-point, a cutoff of 400 eV and the PAW files As_GW, Cr_pv and Ga_GW. The starting structure and the spin came from an earlier search over sites, shapes and spins, in r²SCAN and HSE06 in our DFT code. HSE06 relaxed it at that spin, aiming at forces under 0.05 eV/Å. Each method was then made self-consistent at that one structure and spin, from HSE06's orbitals. To show the one k-point's error, which is probably smaller in the hybrids, PBEsol was also run on a 2×2×2 Monkhorst–Pack mesh. The contact term includes VASP's perturbative term for the core's polarisation at Cr, which VASP finds with a GGA's potential in every method. It leaves out the frozen core's polarisation at As and Ga. No quadrupole coupling is given for Ga, as the field gradient there depends too much on the PAW file or on spin–orbit coupling. No zero-field splitting is given, since this method can't give one for spins on heavier atoms or on separate anions. The calculation is scalar-relativistic, with no spin–orbit coupling, and so has no g shift and no orbital term. It has no vibrations either. Nuclear spins, moments and abundances are from EasySpin's table, after Stone (IAEA INDC(NDS)-0658 and 0650).", "lab_check": "For transition-metal guests' own nuclei, the method missed its check against 28 measured couplings: HSE06's median error in a coupling's size was 39%, with 8 within 30%. DD-PBE0's was 39%, r²SCAN's 51% and PBEsol's 48%. Even the 16 d³ and d⁵ ions of V to Fe, which have little orbital moment, were all too small in size in HSE06, by 30 to 57%. The 5 d⁷ and d⁸ ions of Co, Ni and Cu, whose orbital term is left out, were all too large, by 15 to 216%. For nuclei other than transition-metal guests' own, the method passed its check against 73 measured couplings of 45 centres: HSE06's median error in a coupling's size was 7%, with 65 within 30%. DD-PBE0's was 7%, r²SCAN's 10% and PBEsol's 19%. HSE06's median error in 16 measured quadrupole couplings' sizes was 8%, and 58 of 71 centres had the point group of their source's model. Signs weren't checked, and many of the measured values were read from abstracts or from others' tables. Another 8 measured centres have no finished calculation.", "known_error": "In tests in HSE06 on a few centres, the largest coupling of the atom with the most spin changed by up to 7% in a cell twice as large (5 centres, in SiC, AlN, Si₃N₄ and HfO₂), by up to 3% with a higher cutoff and finer grids (9 centres), and by under 1% when relaxed further (10). In the first two of those tests, weaker couplings changed by up to 11% and 6%. All of those were at the Γ point. For five more centres in smaller cells of InGaZnO₄, In₂O₃ and ZnO, three of them at a mean-value point, the higher cutoff and finer grids changed none by over 4%. In narrower gaps the spin reaches further, and the errors are larger: for Se⁺ in Si, in PBEsol, 512 sites on a mesh changed the nearest Si's coupling by about 20%, and a weaker one by over a factor of two. Each PAW file was tested on a few small radicals or free ions, against all-electron X2C in PySCF in the same functional, with the coupling's operator by our own code. Each isotope below has VASP's error in a for the worst test with s-like spin, and for the worst with pure p or d spin, whose a comes from polarisation alone, where there was such a test. Those errors are percentages of the all-electron HSE06 value, and a positive one lies on the side away from zero. With p or d spin, much of r²SCAN's and PBEsol's difference from HSE06 in a is this error in the core's treatment, so b and the atoms' spins compare the functionals more fairly. The field gradients weren't tested in that way. Quadrupole couplings of B, Zn, Ga, Ge and In may be somewhat off. Searching 47 defects again, with three times the random moves, found a state that was over 0.1 eV lower at 5 of their 154 stable charges (3%), all in oxides.", "definitions": "Couplings are for H = S·A·I, with the state's whole spin S, and include the sign of the isotope's magnetic moment. The isotropic part a is the contact term. The axial part b is half of the dipolar principal value of largest size, so an axial tensor has a + 2b along its axis and a − b across it. At g = 2, 28.0 MHz splits a line by 1 mT. Vzz is the electric field gradient's principal value of largest size, and η is |Vxx − Vyy|/|Vzz|. In the methods other than HSE06, b and Vzz are from the principal values whose axes lie nearest to HSE06's. An atom's spin is the net spin, in electrons, of all the space that is nearer to it than to any other atom, so a vacancy's is shared among its neighbours. The parts by angular momentum are those within its PAW sphere, which misses much of a diffuse orbital and can take in some of a neighbour's. Places are in Å from the defect's middle. They and the axes are in the Cartesian frame of the primitive cell below. A small v is a vacancy.", "notes": ["In r²SCAN the spin has clearly less symmetry than the point group given, so the values there are means over unlike nuclei or directions.", "In HSE06 the opposed spins add to -1.08, with up to -0.21 on one atom. If that is a further unpaired electron, and not just polarisation, one determinant isn't a pure spin state, and these couplings lack the projection on to one, which can change them by a third or more.", "Spin lies in the d shell of Cr. Except in high-spin d⁵ and octahedral d³, the missing orbital term can change its couplings by up to a factor of three, or even their sign."], "structure_in_HSE06": {"in_words": "One Cr lies on a 4-fold site of Ga, with 4 As at 2.44 to 2.45 Å.", "atoms_as_element_x_y_z_spin": ["Cr 0.00 0.00 0.00 3.40", "As -1.41 1.41 -1.41 -0.21", "As 1.40 1.44 1.40 -0.21", "As -1.44 -1.40 1.40 -0.21", "As 1.40 -1.40 -1.44 -0.21"]}, "spin_on_all_atoms_by_element": {"HSE06": {"As": -1.31, "Cr": 3.4, "Ga": -0.09}, "DD-PBE0": {"As": -0.99, "Cr": 3.04, "Ga": -0.05}, "r²SCAN": {"As": -1.07, "Cr": 3.1, "Ga": -0.03}, "PBEsol": {"As": -0.77, "Cr": 2.79, "Ga": -0.02}, "PBEsol on the mesh": {"As": -0.76, "Cr": 2.79, "Ga": -0.02}}, "isotopes": {"⁵³Cr": {"I": "3/2", "γ/2π_MHz/T": -2.411, "Q_barn": -0.15, "natural_abundance_percent": 9.501, "tests_on_radicals": {"with pure d spin": {"all_electron_a_in_HSE06_MHz": 62.9, "VASP's_error_percent": {"HSE06": 1, "r²SCAN": 27, "PBEsol": 7}}}}, "⁷⁵As": {"I": "3/2", "γ/2π_MHz/T": 7.315, "Q_barn": 0.314, "natural_abundance_percent": 100.0, "tests_on_radicals": {"with s-like spin": {"all_electron_a_in_HSE06_MHz": 1127, "VASP's_error_percent": {"HSE06": 2, "r²SCAN": -3, "PBEsol": 3}}, "with pure p spin": {"all_electron_a_in_HSE06_MHz": -25.0, "VASP's_error_percent": {"HSE06": 43, "r²SCAN": 218, "PBEsol": -30}}, "VASP's_error_in_b_in_HSE06_percent": 1}}, "⁶⁹Ga": {"I": "3/2", "γ/2π_MHz/T": 10.248, "Q_barn": 0.171, "natural_abundance_percent": 60.108, "tests_on_radicals": {"with s-like spin": {"all_electron_a_in_HSE06_MHz": 1783, "VASP's_error_percent": {"HSE06": 1, "r²SCAN": -4, "PBEsol": 1}}, "with pure p spin": {"all_electron_a_in_HSE06_MHz": -310, "VASP's_error_percent": {"HSE06": 6, "r²SCAN": 39, "PBEsol": 2}}, "VASP's_error_in_b_in_HSE06_percent": 3}}}, "about_the_shells": "No symmetry was imposed on the runs. The approximate point group has those of the crystal's operations that keep the nearby atoms within 0.07 Å (0.2 Å in a flexible network, if its bonds match), and the main spins and their couplings within 15%, in HSE06 or on a mesh if one was run. Spins and tensors are averaged over it, since the supercell and its k-point often have less symmetry than the defect. Where they split like nuclei by more than that, the group found is too low. A shell is the nuclei of one element that lie about as far from the defect's middle and whose principal values match within about 5% of the largest, by symmetry or by chance. Its values are their mean, and its place, neighbours and axis are those of one of them. Only the defect's own atoms, those with the most spin and the most strongly coupled are given, and none that lies nearly as close to the defect's image in the next cell. The values are for one frozen structure, whose spin can be gathered on fewer atoms than ESR finds. A real centre that hops or tunnels between like distortions shows their average, and one on another of the host's sites may differ.", "approximate_point_group": "Td", "shells": [{"nucleus": "⁵³Cr", "count": 1, "role": "the defect's own and the one with the most spin in HSE06", "place_Å": "0.00 0.00 0.00", "neighbours": "4 As at 2.44 to 2.45 Å", "spin_on_each_atom": {"HSE06": 3.401, "DD-PBE0": 3.041, "r²SCAN": 3.106, "PBEsol": 2.791, "PBEsol on the mesh": 2.787}, "spin_in_its_sphere_in_HSE06": {"s": 0.046, "p": -0.005, "d": 3.207}, "isotropic_a_MHz": {"HSE06": 13.4, "DD-PBE0": 13.8, "r²SCAN": -1.96, "PBEsol": 15.4, "PBEsol on the mesh": 15.4}, "core's_part_of_a_in_HSE06_MHz": 92.4, "axial_b_MHz": {"HSE06": 0.0, "DD-PBE0": 0.0, "r²SCAN": 0.0, "PBEsol": 0.0, "PBEsol on the mesh": 0.0}, "principal_values_in_HSE06_MHz": [13.4, 13.4, 13.4], "quadrupole_coupling_eQVzz/h_MHz": {"HSE06": 0.0, "DD-PBE0": 0.0, "r²SCAN": 0.0, "PBEsol": 0.0, "PBEsol on the mesh": 0.0}}, {"nucleus": "⁷⁵As", "count": 4, "place_Å": "1.40 -1.40 -1.44", "from_the_nearest_atom_with_the_most_spin_Å": 2.45, "neighbours": "1 Cr at 2.45 Å and 3 Ga at 2.48 Å", "spin_on_each_atom": {"HSE06": -0.208, "DD-PBE0": -0.144, "r²SCAN": -0.155, "PBEsol": -0.1, "PBEsol on the mesh": -0.1}, "spin_in_its_sphere_in_HSE06": {"s": -0.007, "p": -0.138, "d": 0.005}, "isotropic_a_MHz": {"HSE06": -55.5, "DD-PBE0": -33.2, "r²SCAN": -42.3, "PBEsol": -32.2, "PBEsol on the mesh": -31.7}, "axial_b_MHz": {"HSE06": -32.1, "DD-PBE0": -22.1, "r²SCAN": -23.5, "PBEsol": -16.0, "PBEsol on the mesh": -16.1}, "principal_values_in_HSE06_MHz": [-120, -23.4, -23.4], "axis_of_b_in_HSE06": "-0.58 0.58 0.58", "quadrupole_coupling_eQVzz/h_MHz": {"HSE06": -16.2, "DD-PBE0": -25.0, "r²SCAN": -26.4, "PBEsol": -31.8, "PBEsol on the mesh": -31.5}, "η_in_HSE06": 0.0}, {"nucleus": "⁶⁹Ga", "count": 12, "place_Å": "2.83 -2.83 -0.01", "from_the_nearest_atom_with_the_most_spin_Å": 4.0, "neighbours": "4 As at 2.45 to 2.48 Å", "spin_on_each_atom": {"HSE06": -0.001, "DD-PBE0": 0.002, "r²SCAN": 0.003, "PBEsol": 0.004, "PBEsol on the mesh": 0.004}, "spin_in_its_sphere_in_HSE06": {"s": 0.005, "d": -0.005}, "isotropic_a_MHz": {"HSE06": 37.6, "DD-PBE0": 35.3, "r²SCAN": 36.1, "PBEsol": 34.6, "PBEsol on the mesh": 34.7}, "axial_b_MHz": {"HSE06": -0.64, "DD-PBE0": -0.07, "r²SCAN": 0.07, "PBEsol": 0.35, "PBEsol on the mesh": 0.34}, "principal_values_in_HSE06_MHz": [38.6, 37.9, 36.3], "axis_of_b_in_HSE06": "0.57 -0.57 0.60"}, {"nucleus": "⁷⁵As", "count": 12, "place_Å": "4.24 -1.41 -4.27", "from_the_nearest_atom_with_the_most_spin_Å": 6.18, "neighbours": "4 Ga at 2.45 to 2.46 Å", "spin_on_each_atom": {"HSE06": -0.021, "DD-PBE0": -0.015, "r²SCAN": -0.017, "PBEsol": -0.012, "PBEsol on the mesh": -0.012}, "spin_in_its_sphere_in_HSE06": {"p": -0.013}, "isotropic_a_MHz": {"HSE06": -0.81, "DD-PBE0": 1.32, "r²SCAN": -0.6, "PBEsol": 1.85, "PBEsol on the mesh": 1.88}, "axial_b_MHz": {"HSE06": -4.14, "DD-PBE0": -3.08, "r²SCAN": -3.34, "PBEsol": -2.34, "PBEsol on the mesh": -2.34}, "principal_values_in_HSE06_MHz": [-9.09, 3.38, 3.29], "axis_of_b_in_HSE06": "-0.66 0.35 0.66", "quadrupole_coupling_eQVzz/h_MHz": {"HSE06": 14.2, "DD-PBE0": 13.3, "r²SCAN": 13.0, "PBEsol": 12.5, "PBEsol on the mesh": 12.6}, "η_in_HSE06": 0.05}, {"nucleus": "⁷⁵As", "count": 12, "place_Å": "1.40 -1.40 4.24", "from_the_nearest_atom_with_the_most_spin_Å": 4.68, "neighbours": "4 Ga at 2.45 to 2.46 Å", "spin_on_each_atom": {"HSE06": -0.003, "DD-PBE0": -0.003, "r²SCAN": -0.003, "PBEsol": -0.003, "PBEsol on the mesh": -0.003}, "spin_in_its_sphere_in_HSE06": {"p": -0.003}, "isotropic_a_MHz": {"HSE06": 2.84, "DD-PBE0": 2.45, "r²SCAN": 1.7, "PBEsol": 2.02, "PBEsol on the mesh": 2.02}, "axial_b_MHz": {"HSE06": -0.59, "DD-PBE0": -0.54, "r²SCAN": -0.55, "PBEsol": -0.49, "PBEsol on the mesh": -0.48}, "principal_values_in_HSE06_MHz": [3.73, 3.12, 1.66], "axis_of_b_in_HSE06": "0.59 -0.59 0.56", "quadrupole_coupling_eQVzz/h_MHz": {"HSE06": -3.3, "DD-PBE0": -2.98, "r²SCAN": -2.91, "PBEsol": -2.63, "PBEsol on the mesh": -2.66}, "η_in_HSE06": 0.58}, {"nucleus": "⁶⁹Ga", "count": 12, "place_Å": "2.82 -5.66 -2.85", "from_the_nearest_atom_with_the_most_spin_Å": 6.93, "neighbours": "4 As at 2.45 to 2.46 Å", "spin_on_each_atom": {"HSE06": 0.001, "DD-PBE0": 0.001, "r²SCAN": 0.001, "PBEsol": 0.0, "PBEsol on the mesh": 0.0}, "spin_in_its_sphere_in_HSE06": {"p": 0.001}, "isotropic_a_MHz": {"HSE06": 3.29, "DD-PBE0": 2.31, "r²SCAN": 2.52, "PBEsol": 1.72, "PBEsol on the mesh": 1.71}, "axial_b_MHz": {"HSE06": -0.05, "DD-PBE0": -0.04, "r²SCAN": -0.05, "PBEsol": -0.04, "PBEsol on the mesh": -0.04}, "principal_values_in_HSE06_MHz": [3.38, 3.3, 3.18]}, {"nucleus": "⁶⁹Ga", "count": 12, "place_Å": "5.65 -5.65 -0.02", "from_the_nearest_atom_with_the_most_spin_Å": 8.0, "neighbours": "4 As at 2.45 to 2.46 Å", "spin_on_each_atom": {"HSE06": -0.003, "DD-PBE0": -0.002, "r²SCAN": -0.003, "PBEsol": -0.002, "PBEsol on the mesh": -0.002}, "spin_in_its_sphere_in_HSE06": {"p": -0.003}, "isotropic_a_MHz": {"HSE06": 1.57, "DD-PBE0": 1.68, "r²SCAN": 1.51, "PBEsol": 1.58, "PBEsol on the mesh": 1.56}, "axial_b_MHz": {"HSE06": -0.56, "DD-PBE0": -0.41, "r²SCAN": -0.45, "PBEsol": -0.29, "PBEsol on the mesh": -0.3}, "principal_values_in_HSE06_MHz": [2.13, 2.13, 0.44], "axis_of_b_in_HSE06": "0.60 -0.60 0.52"}, {"nucleus": "⁶⁹Ga", "count": 12, "place_Å": "2.82 -2.82 5.65", "from_the_nearest_atom_with_the_most_spin_Å": 6.92, "neighbours": "4 As at 2.45 to 2.46 Å", "spin_on_each_atom": {"HSE06": -0.001, "DD-PBE0": -0.001, "r²SCAN": -0.001, "PBEsol": -0.001, "PBEsol on the mesh": -0.001}, "spin_in_its_sphere_in_HSE06": {"p": -0.002}, "isotropic_a_MHz": {"HSE06": 1.73, "DD-PBE0": 1.71, "r²SCAN": 1.72, "PBEsol": 1.54, "PBEsol on the mesh": 1.48}, "axial_b_MHz": {"HSE06": -0.28, "DD-PBE0": -0.26, "r²SCAN": -0.27, "PBEsol": -0.23, "PBEsol on the mesh": -0.23}, "principal_values_in_HSE06_MHz": [2.05, 1.96, 1.17], "axis_of_b_in_HSE06": "0.61 -0.61 0.51"}], "agreement_between_methods": {"about": "Each is against HSE06. The overlap is 1 − Σ|s − s′|/Σ(|s| + |s′|) over all atoms, and is 1 where their spins are the same. The counts and the mean are over the shells above that have a principal value of 5 MHz or more in HSE06, and the mean is of the changes' sizes, in the principal value whose axis lies nearest to that of HSE06's largest.", "DD-PBE0": {"overlap_of_the_atoms'_spins": 0.92, "shells_with_the_same_sign_of_a": "3 of 4", "same_strongest_shell": true, "mean_change_in_the_largest_principal_value_percent": 23}, "r²SCAN": {"overlap_of_the_atoms'_spins": 0.93, "shells_with_the_same_sign_of_a": "3 of 4", "same_strongest_shell": true, "mean_change_in_the_largest_principal_value_percent": 41}, "PBEsol": {"overlap_of_the_atoms'_spins": 0.85, "shells_with_the_same_sign_of_a": "3 of 4", "same_strongest_shell": true, "mean_change_in_the_largest_principal_value_percent": 35}}, "host_crystal": {"space_group": "F-43m", "primitive_cell_Å": ["2.8340 -2.8341 0.0000", "-2.8340 0.0000 -2.8340", "2.8340 2.8341 0.0000"], "supercell_matrix": [[3, 6, 3], [3, 0, 3], [3, 0, -3]], "nearest_image_Å": 17}, "run_times": ["a rough start in PBEsol or PBEsol+U, an HSE06 relaxation, and the couplings in HSE06 and then in the three other methods, and in PBEsol on a mesh, in VASP (216 atoms): 55,485 s on 32 vCPUs (AMD EPYC)."]}